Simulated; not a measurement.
{"formula": "Pd3Cu", "space_group": "I4/mmm", "property": "optical response and colour of a metal", "method": {"name": "r²SCAN", "program": "dft", "known_error": "In our tests on 21 metals, its reflectance near 633 nm missed the measured one by 4 percentage points in the median, but by 19 to 28 in copper, TiN and AuAl₂, and in an earlier test by 38 in VN."}, "notes": ["The spectrum is that of independent particles, without local fields or spin–orbit coupling. The free electrons' damping isn't calculated, but taken as 0.1 eV. The transitions between bands are smeared by 0.1 eV, and their lifetimes, which would smooth peaks and dips, are left out.", "A reflectance is a flat surface's at normal incidence, and the colour is that of its mirror reflection in daylight. They and ε are means over polarisations. The film is free-standing and has that mean ε, and the sunlight is AM1.5G. The sphere is far smaller than the wavelength, and a value for a range is a mean over photon energy.", "r²SCAN puts the filled d bands of Cu too high, so any transitions from them begin too low, in a true metal by some tenths of an eV. These are the figures of the magnetic order that is given, and can change much with that order. The plasma energy and colour can be far off if the moments are false.", "The lowest plasmon is taken as the first energy at which ε₁ rises through zero with an ε₂ under 2, or under 5 if that zero is sharp. The strongest peak of energy loss can lie far higher."], "caution": "The crystal's structure or ground state is in some doubt; see the notes after the results.", "structure": {"cell": {"a": 3.825, "c": 7.746}, "sites": [["Pd", "2a", 0, 0, 0], ["Pd", "4d", 0, 0.5, 0.25], ["Cu", "2b", 0, 0, 0.5]], "relaxed_in": "r²SCAN", "starting_structure": "a calculated one from the Materials Project"}, "values": {"unscreened_plasma_energy_of_free_electrons_eV": 4.98, "least_unscreened_plasma_energy_over_polarisations_eV": 4.29, "polarisation_of_plasmon_and_onset": "across c", "lowest_plasmon_eV": 7.66, "interband_onset_eV": null, "reflectance_percent": {"450 nm": 63, "550 nm": 65, "633 nm": 69, "650 nm": 69}, "permittivity_at_633_nm": {"ε1": -13, "ε2": 19}, "interband_ε2": {"0.5 eV": 101, "0.75 eV": 87, "1 eV": 56, "1.25 eV": 38, "1.5 eV": 29, "2 eV": 18, "3 eV": 10, "5 eV": 5.4}, "plasmonic_quality_−ε1/ε2_at_633_nm": 0.68, "colour_CIELAB": {"L*": 85, "a*": 2, "b*": 3, "C*": 3}, "sunlight_absorbed_by_an_opaque_piece_percent": 29, "daylight_through_a_10_nm_film_percent": 24, "width_of_hyperbolic_range_eV": 0.0, "absorption_of_a_small_sphere_in_water_um2_per_um3": {"400 to 700 nm": 17, "700 to 1350 nm": 3.3}, "mean_interband_ε2_from_800_to_2500_nm": 59}, "ground_state": {"method": "r²SCAN", "program": "dft", "energy_above_hull_meV_per_atom": 6, "magnetic_order": "ferromagnetic", "kind_of_order_is_decided_in_this_method": false}, "notes_on_the_results": {"notes": ["The free electrons' plasma energy is 4.98 eV (5.3 across c and 4.3 along c). The plasmon is given for light polarised across c, where the crystal conducts best. With the transitions between bands, the lowest plasmon lies at 7.66 eV, where that polarisation's ε₁ rises through zero and ε₂, with the free electrons' part, is 1.9. By axis, the lowest plasmons are: 7.66 eV across c and 7.60 eV (a zero at 0.52 eV is too damped) along c.", "For light polarised across c, the ε₂ of the transitions between bands is already over 1 at 0.3 eV, the lowest energy that is looked at, so no onset is given. A clear window, in which it stays under 1 just above the plasmon, is looked for only where the plasmon lies under 5 eV.", "The absorption of a small sphere of it in water has no strong, clear peak between 0.5 and 5 eV, but rises to 94 μm² per μm³ by 5 eV. The sphere's plasmon needs ε₁ near −3.5 and a small ε₂.", "From 0.53 eV to 0.70 eV, ε₁ is negative for one polarisation and positive for another, and that is the widest of several such stretches. But to count as hyperbolic it has to be larger in size than ε₂ in both, and no such range is 0.05 eV wide. Within that stretch it comes nearest at 0.60 eV, where ε is −61 + 108i across c and 6.4 + 99i along c.", "The remaining notes are on the crystal's structure and ground state.", "Another structure of this formula, one built by analogy with a form of Pd₃Au, in space group Pm-3m, lies 6 meV per atom below the crystal.", "The magnetic order is undecided, since the lowest states are too close to rank with confidence. DFT often gives a metal weak moments that the real one lacks, so this one's may not be real."]}, "run_times": {"this_property": ["r²SCAN single point with independent-particle optics (4 atoms, 3,456 k-points, 72 bands, k·p interpolation between the k-points, spin-polarised): 3.2 min on 4 vCPUs (AMD EPYC)."]}}